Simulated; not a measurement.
{"formula": "Hf6PdSb2", "space_group": "P-62m", "property": "orbital make-up of the electronic states", "method": {"name": "r²SCAN, with Löwdin's projections of the states", "program": "our DFT code", "known_error": "In our tests on 61 crystals, our DFT code and VASP agreed within 0.05 eV on a centre and 1 point on a share nine times in ten, but another choice of orbitals often changes a share by 10 to 60% of itself, and typically moves a centre by 0.1 eV, or by 0.3 for an early metal's d and 0.7 for a metal's p."}, "notes": ["Our DFT code projects the states on free atoms' orbitals, made orthogonal by Löwdin's method, and our own script averages over energy, so counts and shares are approximate.", "A shell's centre is the mean energy of the middle 80% of its filled states, over all its element's atoms, and its marks are the means around their 10% and 90% points. Its count includes its share of the bonds, so a formally empty shell has one too.", "Energies are from the Fermi level, and states are counted down to −12 eV, or −17 for Hf 5d, Sb 5s and Sb 5p. A shell may have gaps between its marks, so its centre is a mean and needn't be a level. Weight in a distant band can pull a mark far out, and the centre too.", "Densities of states are of both spins, and are converged to about 5%, except beside narrow peaks and in dips. Those at the Fermi level are averaged over about 0.1 eV, so beside a steep edge they take in its tail.", "The rest of the states lies in shells that aren't named, such as most elements' outer s, or in no orbital, as between the atoms. Most metals' empty p shells aren't projected on, so their neighbours' counts and shares take in part of that weight.", "These states are calculated without spin–orbit coupling, which would split Hf 5d and Sb 5p."], "structure": {"cell": {"a": 7.763, "c": 3.64}, "sites": [["Hf", "3f", 0.4029, 0, 0], ["Hf", "3g", 0.7489, 0, 0.5], ["Pd", "1a", 0, 0, 0], ["Sb", "2d", "1/3", "2/3", 0.5]], "relaxed_in": "r²SCAN", "starting_structure": "a calculated one from the Alexandria database"}, "values": {"filled_shells": {"Hf 5d": {"electrons_per_atom": 3.1, "centre_eV": -2.02, "lower_mark_eV": -5.5, "upper_mark_eV": -0.4}, "Pd 4d": {"electrons_per_atom": 9.0, "centre_eV": -4.55, "lower_mark_eV": -5.2, "upper_mark_eV": -3.5}, "Sb 5s": {"electrons_per_atom": 1.4, "centre_eV": -10.63, "lower_mark_eV": -11.5, "upper_mark_eV": -7.5}, "Sb 5p": {"electrons_per_atom": 3.6, "centre_eV": -4.02, "lower_mark_eV": -5.9, "upper_mark_eV": -1.7}}, "states_at_the_fermi_level_per_eV_per_atom": 0.51, "mean_states_per_eV_per_atom_in_ranges_from_the_fermi_level": {"−1.5 to 0 eV": 0.85, "−0.3 to 0 eV": 0.53, "0 to 0.3 eV": 0.51, "0 to 1.5 eV": 0.67}, "shares_at_the_fermi_level_percent": {"Hf 5d": 86, "Pd 4d": 3, "Sb 5p": 2, "the rest": 8}, "states_at_the_fermi_level_per_eV_per_atom_of_its_element": {"Hf 5d": 0.66, "Pd 4d": 0.15, "Sb 5s": 0.006, "Sb 5p": 0.052}}, "ground_state": {"method": "r²SCAN", "program": "our DFT code", "energy_above_hull_meV_per_atom": 0, "magnetic_order": "none"}, "notes_on_the_results": {"notes": ["Within 1.5 eV of the Fermi level the density of states, per eV and atom and averaged over about 0.1 eV, is highest (1.36) at −0.75 eV. It stays above half of that from −1.38 to −0.53 eV. Within 1.5 eV of the Fermi level it is lowest (0.50) at +0.15 eV."]}, "run_times": {"this_property": ["Our DFT code, r²SCAN single point with density of states (9 atoms, 360 k-points, 1,800-point k-mesh for the density of states): 45 s on 16 vCPUs (AMD EPYC)."]}}